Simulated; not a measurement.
{"formula": "BaIrO3", "space_group": "Pm-3m", "property": "relaxed structure and ground state", "method": {"name": "optB88-vdW", "program": "VASP 6.6.1", "in_general": "The crystal is relaxed with density functional theory in VASP, a plane-wave PAW code, using optB88-vdW, a nonlocal van der Waals functional, with spin. DFT starts from a learned potential's guess (PET-MAD or PET-OMat) where that lies near the starting structure, and from the starting structure too where the guess goes far. A few collinear magnetic orders are tried wherever a moment survives, and the relaxation keeps the starting symmetry unless such an order lowers it. All this is at 0 K, for perfectly ordered crystals, without zero-point energy, spin–orbit coupling or a Hubbard U. VASP gives the energies, forces and stresses, and our own optimiser moves the atoms and the cell, with the stress corrected for the finite cutoff."}, "values": {"volume_Å3_per_atom": 13.32, "density_g_per_cm3": 9.41, "formation_energy_eV_per_atom": -1.777, "band_gap_eV": 0.0, "magnetic_order": "none"}, "structure": {"cell": {"a": 4.053}, "sites": [["Ba", "1a", 0, 0, 0], ["Ir", "1b", 0.5, 0.5, 0.5], ["O", "3c", 0, 0.5, 0.5]], "relaxed_in": "optB88-vdW", "starting_structure": "a calculated one from the Materials Project", "before_relaxation": {"space_group": "Pm-3m", "cell": {"a": 4.077}, "sites": [["Ba", "1a", 0, 0, 0], ["Ir", "1b", 0.5, 0.5, 0.5], ["O", "3c", 0, 0.5, 0.5]]}}, "notes_on_the_results": {"notes": ["Relaxed BaIrO₃: space group Pm-3m, 5 atoms in the primitive cell, 13.32 Å³ per atom, 9.41 g/cm³", "Neighbours: Ba has 12 O at 2.87 Å [BaO₁₂ cuboctahedron]. Ir has 6 O at 2.03 Å [IrO₆ octahedron]. O has 2 Ir at 2.03 Å (180° apart) and 4 Ba at 2.87 Å. The shortest Ba–Ir distance is 3.51 Å.", "Formation energy: −1.777 eV per atom, from bcc Ba (space group Im-3m), fcc Ir (space group Fm-3m) and O₂ molecules.", "Magnetism: no moments.", "This is the lowest state found from five collinear starts. On the structure relaxed from parallel spins, rougher runs with fewer k-points give the states these energies in meV per Ir: no moments, 0; parallel (0.4 μB on Ir), +6.2.", "Band gap (optB88-vdW): none, so it is a metal. The density of states at the Fermi level, averaged over about 0.1 eV, is 0.85 per eV per atom."]}, "run_times": {"this_calculation": ["The learned potential PET-MAD, first guess at the structure, which DFT may not use (5 atoms): 11 s on 4 vCPUs (AMD EPYC).", "VASP, optB88-vdW single point, 7 runs: from 19 s (5 atoms, 5×5×5 k-mesh, spin-polarised, light settings) to 71 s (10 atoms, 128 k-points, spin-polarised, light settings) on 16 vCPUs, summing to 5.2 min.", "The learned potential PET-OMat, finite-difference Hessian to precondition DFT's relaxation, 2 runs (5 atoms): 8 to 9 s each on 4 vCPUs (AMD EPYC).", "VASP, optB88-vdW relaxation, 2 runs (5 atoms, 500 k-points, spin-polarised, 3 steps): 1.9 to 3.2 min each on 16 vCPUs.", "VASP, optB88-vdW single point with band energies (5 atoms, 686 k-points, bands at 78 k-points): 28 s on 16 vCPUs (AMD EPYC).", "Together these used 2.9 vCPU-hours."]}}